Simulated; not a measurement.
{"formula": "Tb4GaSbS9", "space_group": "Aea2", "property": "the gap in a hybrid whose share of exact exchange follows the crystal's screening", "method": {"name": "a dielectric-dependent hybrid, starting from the crystal as relaxed in r²SCAN", "program": "dft", "run_in": "DD-r²SCANH", "in_general": "DD-r²SCANH is r²SCAN with a share 1/ε∞ of exact exchange at every range. Elements beyond Ni bring spin–orbit coupling, except beside some lanthanides. Zero-point motion, narrowing wide gaps by up to 1 eV, is omitted. Allowing for both, over 39 solids (Riemelmoser et al., 2026, Nat. Commun. 17, 8323) its mean error was 0.1 eV for gaps under 4.5 eV and 0.4 above. HSE06 rivals it only below 2 eV. The DFT code gives the permittivity and the levels, and our own scripts find the band edges among them.", "caveats": ["This hybrid has no fitted number, but its authors chose r²SCAN as its base by agreement with measured band gaps, and this crystal may have been among those compared.", "Our PAW files hold the 4f electrons of Tb in the core, as those of a trivalent ion, so its 4f moments and levels are left out unless a method treats that shell by name."]}, "notes": ["The DFT code calculated the crystal as relaxed in r²SCAN, with no atom moved, in the dielectric-dependent hybrid DD-r²SCANH, which here is r²SCAN with 13.9% exact exchange at every range.", "The 4f electrons of Tb are held in the core, so this is the gap between the other bands, and any 4f level inside it is missed. The hybrid's stated error wasn't measured on such crystals.", "The DFT code can't include spin–orbit coupling with that core, and with Sb present the coupling may narrow the gap, by anything from next to nothing to some tenths of an eV or more."], "structure": {"cell": {"a": 13.535, "b": 13.895, "c": 14.151}, "sites": [["Tb", "8b", 0.0997, 0.1719, 0], ["Tb", "8b", 0.104, 0.1096, 0.4526], ["Tb", "8b", 0.1857, 0.1661, 0.7187], ["Tb", "8b", 0.1878, 0.3904, 0.4916], ["Ga", "8b", 0.0906, 0.3949, 0.2272], ["Sb", "8b", 0.114, 0.4207, 0.7635], ["S", "4a", 0, 0, 0.0078], ["S", "4a", 0, 0, 0.6349], ["S", "8b", 0.0125, 0.1927, 0.8199], ["S", "8b", 0.0694, 0.2538, 0.5751], ["S", "8b", 0.0816, 0.0941, 0.2561], ["S", "8b", 0.0997, 0.4093, 0.9361], ["S", "8b", 0.1886, 0.3011, 0.1324], ["S", "8b", 0.1972, 0.4867, 0.3154], ["S", "8b", 0.2444, 0.2324, 0.3868], ["S", "8b", 0.2466, 0.0579, 0.0711]], "relaxed_in": "r²SCAN", "starting_structure": "a measured one from the Crystallography Open Database"}, "values": {"band_gap_by_DD-r²SCANH_in_eV": 3.4, "excess_of_the_least_direct_gap_over_the_band_gap_by_DD-r²SCANH_in_eV": 0.04, "electronic_permittivity_by_r²SCAN": 7.19}, "notes_on_the_results": {"notes": ["That share is the inverse of the electronic permittivity, which by perturbation theory in r²SCAN is 7.19, the mean of the principal values 6.80, 7.16 and 7.63.", "Band gap in DD-r²SCANH, without spin–orbit coupling: 3.40 eV, indirect, from a point near k = (0.35, 0.03, 0) to the zone-boundary point k = (0, 0, 1). The least direct gap is 3.43 eV, at a point near k = (0.28, 0, 0.01). Here k is in the reciprocal axes of the conventional cell."]}, "run_times": {"this_calculation": ["r²SCAN DFPT permittivity and Born charges with their ground state (60 atoms, 16 k-points, 72-point k-mesh for the field's response in a reduced basis): 17 min on 32 vCPUs (AMD EPYC).", "r²SCAN-based global hybrid single point with band energies (60 atoms, 4 k-points, bands at 6 k-points): 21 min on 32 vCPUs (Intel Xeon).", "Together these used 21 vCPU-hours."]}}